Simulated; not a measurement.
{"formula": "CaBiCuS3", "space_group": "P2_1/m", "property": "Seebeck coefficient against doping and temperature", "of": {"carriers": "holes"}, "method": {"name": "Boltzmann equation at a constant relaxation time, on r²SCAN's bands with spin–orbit coupling", "program": "The DFT code and BoltzTraP2 26.3.1", "known_error": "In our tests on 18 doped crystals with gaps under 1 eV in r²SCAN, it missed 76 measured coefficients by 24 μV/K in the median, and nine in ten by under 100. Our checks add no k-points between the lines that a note describes, so a value can occasionally be off by several times what they show, above all where many bands cross near an edge, as in a supercell."}, "notes": ["The undoped values hang on the gap, and the coefficient above all on the assumption that electrons and holes have the same relaxation time. At 300 K they hold only for a perfect crystal, since a real one's defects can outnumber so few carriers.", "Each mass is that of one parabolic band with as many holes and the same conductivity or Seebeck coefficient. Those are of the holes alone, and count the undoped crystal's own among them.", "While one sign of carrier conducts, the coefficient depends on how the relaxation time changes with energy, and not on its length. The second set of values has scattering in proportion to the density of states, which in doped crystals missed measurements by more, nearly always falling short, and sometimes had the wrong sign.", "The highest power factor is sought among the dopings of 10¹⁷ to 10²¹ per cm³ that give the coefficient the carriers' own sign, and leave the Fermi level within 0.5 eV of the gap.", "Doping only moves the Fermi level in the static crystal's bands, which is crude at 10²¹ per cm³. Phonon drag and polarons are left out, and whether the crystal can be so doped or so heated isn't calculated.", "The remaining notes are on the crystal's structure and ground state.", "r²SCAN puts Cu's and Ag's filled d levels too high, so such a compound's gap is typically 0.6 to 1.1 eV too narrow, and can close.", "With spin–orbit coupling a gap in r²SCAN is usually too narrow, so it needn't be nearer the real one than the gap without."], "caution": "Some of these results are doubtful; see the notes after them.", "structure": {"cell": {"a": 8.256, "b": 3.881, "c": 8.512, "beta": 101.06}, "sites": [["Ca", "2e", 0.1717, 0.25, 0.2329], ["Bi", "2e", 0.6644, 0.25, 0.1734], ["Cu", "2e", 0.0818, 0.25, 0.5799], ["S", "2e", 0.099, 0.25, 0.8647], ["S", "2e", 0.5873, 0.25, 0.8367], ["S", "2e", 0.789, 0.25, 0.5041]], "relaxed_in": "r²SCAN", "starting_structure": "a calculated one from the Alexandria database"}, "values": {"net_doping_per_cm3": [1e+18, 1e+19, 1e+20, 1e+21], "seebeck_coefficient_microvolt_per_K": {"300 K": [652, 453, 252, 29], "600 K": [148, 460, 278, 61], "900 K": [-60, 103, 286, 97]}, "seebeck_coefficient_with_scattering_by_density_of_states_microvolt_per_K": {"300 K": [685, 486, 285, 41], "600 K": [-117, 451, 294, 56], "900 K": [-167, -30, 273, 76]}, "seebeck_coefficient_by_axis_microvolt_per_K": {"best conducting": {"300 K": [652, 453, 252, 29], "600 K": [241, 465, 277, 59], "900 K": [15, 170, 288, 93]}, "second": {"300 K": [602, 404, 206, 66], "600 K": [-617, -161, 343, 271], "900 K": [-433, -446, 70, 261]}, "third": {"300 K": [586, 388, 181, 162], "600 K": [-396, 376, 382, 269], "900 K": [-358, -248, 349, 269]}}, "conductivity_over_relaxation_time_1e18_per_ohm_m_s": {"300 K": [0.019, 0.19, 1.9, 16], "600 K": [0.041, 0.17, 1.6, 13], "900 K": [0.36, 0.36, 1.4, 11]}, "conductivity_over_relaxation_time_by_axis_1e18_per_ohm_m_s": {"best conducting": {"300 K": [0.056, 0.56, 5.5, 47], "600 K": [0.11, 0.5, 4.9, 39], "900 K": [0.89, 0.97, 4.2, 32]}, "second": {"300 K": [0.00023, 0.0023, 0.021, 0.13], "600 K": [0.012, 0.0033, 0.019, 0.25], "900 K": [0.16, 0.11, 0.043, 0.44]}, "third": {"300 K": [0.00016, 0.0016, 0.014, 0.027], "600 K": [0.0012, 0.0018, 0.012, 0.18], "900 K": [0.019, 0.014, 0.025, 0.3]}}, "undoped_seebeck_coefficient_microvolt_per_K": {"300 K": -339, "600 K": -142, "900 K": -78}, "undoped_seebeck_coefficient_with_scattering_by_density_of_states_microvolt_per_K": {"300 K": -818, "600 K": -336, "900 K": -180}, "undoped_seebeck_coefficient_by_axis_microvolt_per_K": {"best conducting": {"300 K": -162, "600 K": -44, "900 K": -4}, "second": {"300 K": -1072, "600 K": -587, "900 K": -430}, "third": {"300 K": -857, "600 K": -536, "900 K": -366}}, "undoped_conductivity_over_relaxation_time_1e18_per_ohm_m_s": {"300 K": 7.7e-05, "600 K": 0.042, "900 K": 0.36}, "undoped_conductivity_over_relaxation_time_by_axis_1e18_per_ohm_m_s": {"best conducting": {"300 K": 0.00019, "600 K": 0.1, "900 K": 0.89}, "second": {"300 K": 4.3e-05, "600 K": 0.021, "900 K": 0.17}, "third": {"300 K": 2.6e-06, "600 K": 0.0017, "900 K": 0.02}}, "undoped_carriers_of_each_sign_per_cm3": {"300 K": 1300000000000000.0, "600 K": 8.9e+17, "900 K": 9.9e+18}, "fermi_level_below_the_valence_band_top_eV": {"300 K": [-0.15, -0.09, -0.03, 0.1], "600 K": [-0.31, -0.21, -0.09, 0.1], "900 K": [-0.34, -0.3, -0.16, 0.08]}, "conductivity_mass_in_electron_masses": {"300 K": [1.5, 1.5, 1.5, 1.8], "600 K": [1.7, 1.7, 1.7, 2.1], "900 K": [2.0, 2.0, 2.0, 2.6]}, "seebeck_mass_in_electron_masses": {"300 K": [3.4, 3.4, 3.2, 0.97], "600 K": [2.1, 2.1, 2.0, 1.0], "900 K": [1.6, 1.6, 1.6, 1.2]}, "highest_power_factor_over_relaxation_time_1e10_W_per_m_K2_s": {"300 K": 13, "600 K": 15, "900 K": 16}, "doping_at_that_power_factor_per_cm3": {"300 K": 2e+20, "600 K": 3e+20, "900 K": 3e+20}, "seebeck_coefficient_at_that_power_factor_microvolt_per_K": {"300 K": 189, "600 K": 195, "900 K": 190}, "gap_of_these_bands_eV": 0.59}, "ground_state": {"method": "r²SCAN", "program": "dft", "energy_above_hull_meV_per_atom": 57, "magnetic_order": "none"}, "notes_on_the_results": {"notes": ["The undoped crystal's own electrons and holes change the coefficient by 10 μV/K or more up to 10¹⁹ per cm³ at 600 K and up to 10²⁰ at 900 K, and the second set's often at heavier doping and lower temperature too. Those values, of which some even have their sign reversed, hang on the gap, and on giving electrons and holes the same relaxation time. r²SCAN usually makes a gap too narrow. HSE06 gives these bands a gap of 1.22 eV.", "The bands have a gap of 0.59 eV, against a gap of 1.33 eV without spin–orbit coupling.", "Within 0.3 eV of their top, the valence bands have maxima at the zone-boundary point k = (0, 0, 0.5) (one valley) and at Γ (one valley, 0.26 eV lower). Here k is in the reciprocal axes of the conventional cell. Valleys with a barrier of under 15 meV between them count as one. Where two bands cross, the interpolation can make the crossing look like a valley.", "The sums count the calculated bands' states within 1.2 eV of the band edges, with BoltzTraP2's limit on the Fermi function's argument (fd._FD_XMAX) set to 60. For the second set, our script finds the mean squared velocity at each energy in bins of 0.005 meV, on up to eight randomly shifted k-meshes.", "BoltzTraP2 interpolated the bands from 443 k-points that symmetry leaves distinct, and misses further points near the edges by about 1 meV. The crystal's lattice planes lie up to 8.4 Å apart, so each k-point near a band edge was put on a line of 12 across the zone, at right angles to those planes. As a check, the sums were repeated with lines of half as many, and with a Fourier series that is smoother from one line to the next, each time with other random shifts. That changes the given tables of Seebeck coefficients and conductivities by 3% or less, with a coefficient's size taken as at least 86 μV/K and at most 500.", "The values without an axis are for grains of all orientations side by side. In so low a symmetry the axes are the conductivity's principal ones, which are found anew at each doping and temperature. It can conduct under 5% as well along the second and along the third as it does at best, so the coefficient there is of little use, and a few carriers of the other sign can set it."]}, "run_times": {"this_property": ["r²SCAN+SOC single point with band energies, 3 runs (12 atoms, 36 k-points): from 19 s (bands at 107 k-points) to 48 s (bands at 48 k-points) on 16 vCPUs, summing to 86 s.", "r²SCAN+SOC single point with band energies, 2 runs (12 atoms, 36 k-points): 56 s (bands at 126 k-points) and 3.1 min (bands at 127 k-points) on 16 vCPUs (Intel Xeon).", "BoltzTraP2, band interpolation and Boltzmann transport, 3 runs (12 atoms, 8 bands): from 7 s (443 irreducible k-points) to 10 s (259 irreducible k-points) on 4 vCPUs (AMD EPYC), summing to 26 s.", "BoltzTraP2, band interpolation and search for valleys (12 atoms, 8 bands, 196 irreducible k-points): 3 s on 4 vCPUs (AMD EPYC).", "Together these used 89 vCPU-minutes."]}}